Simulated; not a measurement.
{"subject": "Segregation of O as an interstitial, at charge 0, to the Σ5 (310)[001] symmetric tilt boundary of Si (diamond)", "series": ["Guests as interstitials at the Σ5 (310)[001] symmetric tilt boundary of Si (diamond), in which the guest or its charge changes", "O as an interstitial, at charge 0, at the grain boundaries of Si (diamond), in which the boundary changes"], "method": "Plane-wave PAW r²SCAN, at a cutoff of 540 eV, with no spin–orbit coupling, zero-point energy or entropy. The periodic cell has 144 sites and one guest for every 0.94 nm² of the boundary, 10.2 Å from its images. Its size is fixed, and its second boundary is 15.6 Å away. The learned potential PET-MAD proposed forms at the boundary from 85 starts. r²SCAN relaxed 9 of those forms, mostly the likeliest to be lowest, and then 9 distortions of its lowest. The perfect crystal, in a cell of 216 sites, was searched likewise. Throughout, the perfect crystal included, the guest is an added atom. It may prefer another sort of site, which isn't compared here. A guest beside a vacancy wasn't tried, and a large one may lie lower there. Relaxations ran to 0.015 eV/Å, looser than the program's default, on 6 k-points with a Gaussian smearing of 0.01 eV. Each energy is a single point, with a search for lower electronic states, extrapolated to no smearing. The other cells' meshes are about as dense. The other methods are such single points on r²SCAN's lowest structures, scaled to their own volume of Si: HSE06 (510 eV, lengths × 0.999), DD-PBE0 (510 eV, lengths × 1.0024) and PBEsol (510 eV, lengths × 0.9978). DD-PBE0 is the dielectric-dependent hybrid, with 8.5% of exact exchange, from r²SCAN's ε∞ of the crystal. The hybrids' search is the program's lighter one, without its test of stability. Levels are one-electron energies, averaged over the k-points and counted from the perfect crystal's valence edge in the same method. Up to four near the gap are listed, if they lie in it or have a fifth of their weight near the guest. Neighbours are an element's atoms up to 1.25 times as far as its nearest. A Bader charge is left out where the program warned that the basins are ill-defined. A segregation energy is a form's energy less that of the guest's lowest form in the perfect crystal, so a negative one means that the boundary binds it. Whether the guest would dissolve or precipitate isn't tested.", "known_errors": "In our tests on 11 cases in semiconductors, twice the area moved the lowest segregation energy by 0.02 eV on average (5% of the mean size, and at most 0.15 eV). Harder searches on other potentials found a form over 0.05 eV lower, in the bulk or at the boundary, in none of 20 random cases.", "lab_check": "Too few measurements could be compared to pass or fail our segregation energies in semiconductors. The mean error of r²SCAN was 0.62 eV for 3 enthalpies in polycrystalline Si (52% of their size, with all of ours too weakly bound). The median of three of our higher-energy boundaries stood for a polycrystal.", "clean_boundary": {"method": "r²SCAN", "crystal": "diamond", "sigma": 5, "disorientation_deg": 36.87, "energy_J_m2": 0.403, "excess_volume_A": 0.14, "work_of_separation_J_m2": 2.89, "roomiest_hole_radius_A": 2.53, "roomiest_hole_radius_in_the_bulk_A": 2.36, "repeat_in_coincidence_cells": 1, "found_by": "A search of 964 trials on interatomic potentials, ranked by the learned PET-MAD, varied the grains' slide, the boundary's number of atoms and its repeat, at the crystal's composition. r²SCAN relaxed the lowest candidates, and this is the lowest of those that ended soundly, or the simplest that ties with it."}, "gap_of_the_perfect_crystal_eV": {"r²SCAN": 0.77, "HSE06": 1.14, "DD-PBE0": 0.99, "PBEsol": 0.47}, "in_the_perfect_crystal": [{"form": "interstitial", "r²SCAN": {"nearest_site_of_the_clean_cell_A": 1.19, "guest_to_neighbours_A": {"Si": [1.61, 1.61]}, "guest_Voronoi_volume_A3": 18.9, "largest_move_of_the_host_A": 0.42, "guest_Bader_charge_e": -1.73, "levels": []}, "HSE06": {"levels": []}}], "at_the_boundary": [{"form": "interstitial, 0.4 Å from the plane", "such_places_per_nm2": 4.27, "r²SCAN": {"nearest_site_of_the_clean_cell_A": 1.23, "guest_to_neighbours_A": {"Si": [1.63, 1.63]}, "guest_Voronoi_volume_A3": 18.9, "largest_move_of_the_host_A": 0.41, "levels": [], "segregation_energy_eV": -0.58}, "HSE06": {"levels": []}}, {"form": "interstitial, 1.0 Å from the plane", "such_places_per_nm2": 4.27, "r²SCAN": {"nearest_site_of_the_clean_cell_A": 1.37, "guest_to_neighbours_A": {"Si": [1.64, 1.65]}, "guest_Voronoi_volume_A3": 19.4, "largest_move_of_the_host_A": 0.32, "levels": [], "segregation_energy_eV": -0.53}}, {"form": "interstitial, 1.4 Å from the plane", "such_places_per_nm2": 4.27, "r²SCAN": {"nearest_site_of_the_clean_cell_A": 1.36, "guest_to_neighbours_A": {"Si": [1.64, 1.65]}, "guest_Voronoi_volume_A3": 19.4, "largest_move_of_the_host_A": 0.34, "levels": [], "segregation_energy_eV": -0.47}}, {"form": "interstitial, 3.1 Å from the plane", "such_places_per_nm2": 4.27, "r²SCAN": {"nearest_site_of_the_clean_cell_A": 1.26, "guest_to_neighbours_A": {"Si": [1.63, 1.63]}, "guest_Voronoi_volume_A3": 19.4, "largest_move_of_the_host_A": 0.39, "guest_Bader_charge_e": -1.72, "levels": [], "segregation_energy_eV": -0.45}}, {"form": "interstitial, 3.7 Å from the plane", "such_places_per_nm2": 4.27, "r²SCAN": {"nearest_site_of_the_clean_cell_A": 1.23, "guest_to_neighbours_A": {"Si": [1.62, 1.63]}, "guest_Voronoi_volume_A3": 17.7, "largest_move_of_the_host_A": 0.41, "levels": [], "segregation_energy_eV": -0.29}}, {"form": "interstitial, 1.8 Å from the plane", "such_places_per_nm2": 4.27, "r²SCAN": {"nearest_site_of_the_clean_cell_A": 1.25, "guest_to_neighbours_A": {"Si": [1.62, 1.63]}, "guest_Voronoi_volume_A3": 20.1, "largest_move_of_the_host_A": 0.4, "levels": [], "segregation_energy_eV": -0.26}}], "lowest_form": {"segregation_energy_eV": {"r²SCAN": -0.58, "HSE06": -0.57, "DD-PBE0": -0.53, "PBEsol": -0.49}, "agreement": "The methods agree on the sign. In r²SCAN, HSE06, DD-PBE0 and PBEsol the boundary binds the guest. They span 0.09 eV, or 16% of the largest.", "RPA": {"method": "The RPA on r²SCAN's closed-shell orbitals and structures, at 510 eV, with the guest at the boundary and in a grain's middle. Its 2×2×1 mesh and its screening cutoff of 250 eV weren't converged. Its difference from r²SCAN on that mesh is added to r²SCAN's value.", "segregation_energy_eV": -0.61}}, "structure": {"about": "The lowest form at the boundary, relaxed in r²SCAN, in Å, from the guest outwards. The boundary is normal to z.", "cell": [[5.444, 8.608, 0.0], [-5.444, 8.608, 0.0], [0.0, 0.0, 31.271]], "atoms": "O 0.00 0.00 0.00; Si -1.25 0.89 -0.54; Si 1.12 -1.18 0.13; Si 2.01 -0.52 2.21; Si -2.28 1.43 1.46; Si -0.10 2.15 -2.18; Si -0.15 -3.05 -0.55; Si 2.72 -0.58 -1.48; Si -2.89 -0.50 -1.50; Si 1.28 0.41 -3.07; Si -1.50 -2.22 -2.27; Si -0.78 2.00 3.15; Si 3.33 1.32 1.42; Si 0.56 0.25 3.92; Si 2.29 3.35 0.82; Si -1.37 -3.68 1.34; Si -0.09 -1.33 -3.93; Si -3.60 -0.44 2.13; Si 1.26 3.87 -1.26; Si -2.27 -2.22 2.99; Si 0.49 3.76 2.32; Si 4.49 0.62 -0.48; Si -4.62 -0.93 0.05; Si -3.22 3.46 0.85; Si -0.86 -1.43 4.75; Si 3.28 -2.28 3.08; Si 1.26 -4.80 -1.29; Si -1.45 2.92 -3.96; Si 3.97 -2.31 -2.36; Si -4.18 0.40 -3.20; Si -1.34 4.93 1.35; Si 0.46 -4.78 2.36; Si 2.64 1.22 -4.81; Si -0.16 5.64 -0.55; Si 2.59 -4.02 -3.10; Si -2.78 1.22 -4.88; Si -2.83 -3.98 -3.06; Si 1.24 -3.09 -4.78; Si -1.43 -0.52 -5.69; Si 1.85 -3.91 4.04; Si -2.20 2.93 4.81; Si 1.88 1.19 5.64; Si -4.91 0.28 3.97; Si 1.82 4.71 4.00; Si 3.22 2.95 4.80; Si 0.48 -3.10 5.74; Si -3.54 1.18 5.66; Si -0.09 3.80 -5.68; Si -2.19 -0.54 6.51; Si -0.05 -6.56 -2.15; Si 3.98 -0.51 -5.69; Si 1.28 2.08 -6.53; Si -1.45 -5.70 -3.88; Si 3.24 -0.53 6.52; Si -0.77 -6.58 3.18; Si 2.61 -2.25 -6.51; Si -0.06 0.34 -7.39; Si 1.28 5.50 -4.80; Si -0.11 -4.82 -5.64; Si -2.80 -2.25 -6.52; Si -0.86 3.77 6.56; Si 0.52 2.03 7.37; Si 1.86 -2.22 7.42; Si 0.51 5.50 5.76; Si -0.87 -4.84 6.55; Si -0.08 7.24 -4.00; Si -0.84 0.33 8.26; Si 1.27 -1.40 -8.24; Si -1.45 -3.96 -7.40; Si -3.56 -2.23 7.43; Si -0.82 7.18 4.82; Si -1.46 4.67 -7.41; Si 2.63 2.94 -8.27; Si -2.81 2.95 -8.28; Si 0.52 -1.37 9.15; Si -1.43 1.22 -9.09; Si 1.27 -6.51 -6.55; Si -4.17 -1.40 -8.23; Si -2.22 -3.98 8.27; Si 4.60 0.34 8.26; Si -0.10 -3.10 -9.14; Si 1.87 2.89 9.10; Si -2.23 4.64 8.26; Si 0.52 -6.57 7.37; Si 4.01 1.21 -9.10; Si -3.58 2.89 9.10; Si 2.67 -0.53 -9.92; Si -2.19 1.20 10.00; Si -2.78 -0.52 -9.91; Si -0.86 -3.10 9.97; Si 3.25 1.20 10.00; Si -0.10 5.52 -9.14; Si 1.25 3.79 -9.98; Si -0.08 2.04 -10.84; Si 1.89 -0.52 10.86; Si -0.08 -8.26 -7.39; Si 1.26 -4.81 -10.00; Si -1.44 -2.20 -10.89; Si -0.86 5.51 9.96; Si 0.48 3.77 10.78; Si -3.55 -0.52 10.86; Si 0.52 7.24 9.14; Si 1.31 0.27 -11.63; Si 4.01 -2.20 -10.89; Si 0.48 -4.84 10.79; Si -0.86 2.10 11.75; Si -2.21 -2.28 11.71; Si -4.13 0.27 -11.64; Si 3.23 -2.28 11.71; Si 0.55 0.40 12.56; Si 2.60 -3.90 -11.70; Si -2.85 -3.90 -11.69; Si -0.08 -6.57 -10.84; Si -0.05 -1.38 -12.65; Si -1.52 2.96 -12.46; Si 1.84 -4.04 12.50; Si -0.77 -1.34 13.33; Si 1.83 4.57 12.50; Si -0.86 -6.51 11.76; Si -4.89 0.40 12.56; Si 2.64 1.21 -13.31; Si -2.80 1.21 -13.31; Si -1.53 -5.64 -12.46; Si 1.26 -3.17 -13.51; Si -2.25 2.91 13.51; Si 3.19 2.92 13.51; Si -0.96 0.06 -14.29; Si 0.50 -3.09 14.18; Si 1.88 1.13 14.38; Si -0.04 7.23 -12.65; Si 1.26 5.43 -13.51; Si -0.16 3.66 -14.22; Si -3.56 1.13 14.38; Si 0.85 1.61 -14.82; Si 4.49 0.07 -14.30; Si -0.16 -4.95 -14.22; Si -0.77 7.26 13.33; Si 0.50 5.51 14.18; Si -2.13 -0.65 15.08; Si 3.31 -0.65 15.08; Si -1.34 -4.24 15.16; Si -1.34 4.36 15.16; Si 2.30 -2.69 -15.59; Si -3.14 -2.69 -15.59; Si 0.85 -6.99 -14.82"}, "run_times": ["relaxations with the learned potential PET-MAD, which propose the guest's sites, 2 runs (144 to 216 atoms): 289 to 295 s each on 16 vCPUs (AMD EPYC).", "r²SCAN relaxation, 31 runs (144 to 217 atoms): 87 to 465 s each on 8 vCPUs (AMD EPYC).", "r²SCAN single point, with a search for lower electronic states, in the DFT code, 14 runs (144 to 217 atoms): 15 to 24 s each on one H200.", "r²SCAN band edges of the perfect crystal (2 atoms): 3 s on 16 vCPUs (AMD EPYC).", "r²SCAN single point, with a search for lower electronic states, in the DFT code (145 atoms): 15 s on one H100.", "HSE06 stresses of the perfect crystal, for its lattice, in the DFT code (2 atoms): 7 s on 16 vCPUs (AMD EPYC).", "HSE06 single point, with a search for lower electronic states, in the DFT code, 4 runs (144 to 217 atoms): 33 to 52 s each on one H200.", "HSE06 band edges of the perfect crystal (2 atoms): 4 s on 16 vCPUs (AMD EPYC).", "r²SCAN electronic permittivity of the perfect crystal (2 atoms): 3 s on 16 vCPUs (AMD EPYC).", "DD-PBE0 stresses of the perfect crystal, for its lattice, in the DFT code (2 atoms): 12 s on 16 vCPUs (AMD EPYC).", "DD-PBE0 single point, with a search for lower electronic states, in the DFT code, 3 runs (144 to 217 atoms): 34 to 52 s each on one H200.", "DD-PBE0 band edges of the perfect crystal (2 atoms): 6 s on 16 vCPUs (AMD EPYC).", "PBEsol stresses of the perfect crystal, for its lattice, in the DFT code (2 atoms): 3 s on 16 vCPUs (AMD EPYC).", "PBEsol single point, with a search for lower electronic states, in the DFT code, 3 runs (144 to 217 atoms): 12 to 19 s each on one H200.", "PBEsol single point, with a search for lower electronic states, in the DFT code (216 atoms): 13 s on one H100.", "PBEsol band edges of the perfect crystal (2 atoms): 3 s on 16 vCPUs (AMD EPYC).", "RPA single point on r²SCAN's orbitals in the DFT code, 2 runs (145 atoms): 215 to 219 s each on one H200.", "DD-PBE0 single point, with a search for lower electronic states, in the DFT code (145 atoms): 38 s on one H100."]}